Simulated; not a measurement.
{"formula": "Sc3Mg2", "space_group": "P4/mmm", "property": "electric field gradients and quadrupole couplings", "method": {"name": "r²SCAN", "program": "dft", "known_error": "In our tests on 74 crystals, none a known magnet or with a U, 83 quadrupole couplings lay typically 10% from the measured ones, but small ones can be far off, and in four salts with nearly degenerate d orbitals Fe's Mössbauer splittings were mostly 1.6 to 3 times too large."}, "notes": ["The gradients are for atoms at rest. Vzz is the tensor's principal value of largest size. A coupling is the size of eQVzz/h, for the isotope's tabulated quadrupole moment Q (Stone, IAEA, INDC(NDS)-0833, 2021). A site's number counts its element's sites in the structure's order.", "The gradients are those of the magnetic state, whose order, uneven filling of the orbitals or slight distortion can give a site a gradient or an asymmetry that the structure's symmetry forbids. Where it makes a site's atoms differ, the largest is given. An NQR line leaves out the hyperfine field of that order, which would split it.", "The remaining notes are on the crystal's structure and ground state.", "r²SCAN can give a metal moments that are too large, or that the real one lacks, and can choose the wrong order."], "caution": "Some of these results are doubtful; see the notes after them.", "structure": {"cell": {"a": 3.55, "c": 18.798}, "sites": [["Sc", "1a", 0, 0, 0], ["Sc", "1d", 0.5, 0.5, 0.5], ["Sc", "2g", 0, 0, 0.1955], ["Sc", "2g", 0, 0, 0.3938], ["Mg", "2h", 0.5, 0.5, 0.0978], ["Mg", "2h", 0.5, 0.5, 0.2944]], "relaxed_in": "r²SCAN", "starting_structure": "a calculated one from the Alexandria database"}, "values": {"sites": {"Sc1": {"Vzz_1e21_V_per_m2": -0.13, "asymmetry": 0.0, "Vzz_axis": "along c", "isotope": "45Sc", "quadrupole_coupling_size_MHz": 0.682, "highest_NQR_line_MHz": 0.146}, "Sc2": {"Vzz_1e21_V_per_m2": 1.08, "asymmetry": 0.0, "Vzz_axis": "along c", "isotope": "45Sc", "quadrupole_coupling_size_MHz": 5.73, "highest_NQR_line_MHz": 1.23}, "Sc3": {"Vzz_1e21_V_per_m2": 0.3, "asymmetry": 0.0, "Vzz_axis": "along c", "isotope": "45Sc", "quadrupole_coupling_size_MHz": 1.59, "highest_NQR_line_MHz": 0.341}, "Sc4": {"Vzz_1e21_V_per_m2": 0.01}, "Mg1": {"Vzz_1e21_V_per_m2": 0.01}, "Mg2": {"Vzz_1e21_V_per_m2": -0.2, "asymmetry": 0.0, "isotope": "25Mg", "quadrupole_coupling_size_MHz": 0.959, "highest_NQR_line_MHz": 0.288}}}, "ground_state": {"method": "r²SCAN", "program": "dft", "energy_above_hull_meV_per_atom": 12, "magnetic_order": "antiferromagnetic"}, "notes_on_the_results": {"notes": ["At Sc1, a coarser mesh of k-points changes the gradient by 9%.", "At Mg1 and Mg2, a coarser mesh of k-points may change the gradient by up to a quarter, or by 0.04 × 10²¹ V/m² where it is small.", "At Sc4 the asymmetry comes out as 0.00, with Vzz along c, and 45Sc's coupling and highest NQR line as 0.078 and 0.017 MHz. Only Vzz is given as a value, and it shows only that the gradient is near zero, since in a metal so small a one may be mostly the k-mesh's noise.", "At Mg1 the asymmetry comes out as 0.00, and 25Mg's coupling and highest NQR line as 0.069 and 0.021 MHz. Only Vzz is given as a value, and it shows only that the gradient is near zero, since in a metal so small a one may be mostly the k-mesh's noise.", "The remaining notes are on the crystal's structure and ground state.", "Against the structure on which the magnetic orders were first compared, the lowest one's relaxation strains the crystal by up to 2.5% and shifts atoms by up to 0.07 Å."]}, "run_times": {"this_property": ["r²SCAN single point with electric field gradients, 2 runs (10 atoms, spin-polarised): 79 s (784 k-points) and 96 s (1,536 k-points) on 16 vCPUs (AMD EPYC)."]}}